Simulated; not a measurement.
{"material": "amorphous Ge₅₀Sn₁₀Te₂₃S₁₇", "nominal_atomic_percent": {"Ge": 50.0, "S": 17.0, "Sn": 10.0, "Te": 23.0}, "how_its_cells_were_made": "A learned potential (a NEP) cooled 6 melts of about 100 atoms (starting temperature 1200 K) at 0.7 K/ps, under 0.3 GPa, and another, PET-MAD, annealed them. VASP, in r²SCAN+rVV10 without spin, then relaxed each glass's atoms and volume at 0 K. The melts were cooled under a load, which was chosen to bring six trial glasses near their measured densities. So fast a quench leaves more disorder than a real glass has, and the composition may really crystallise or unmix.", "cell": "Number 2 of 6. One cell's values scatter about the glass's.", "atoms_in_the_cell": {"Ge": 50, "S": 17, "Sn": 10, "Te": 23}, "structure": {"method": "A learned potential's quench, last relaxed in r²SCAN+rVV10 by our DFT code.", "cubic_cell_side_angstrom": 13.835, "positions_angstrom": {"Ge": [[11.61, 0.75, 12.88], [5.44, 13.25, 0.13], [13.15, 5.27, 8.59], [6.45, 9.03, 7.73], [2.91, 4.64, 10.72], [11.98, 9.17, 9.87], [8.72, 6.85, 10.89], [3.91, 9.16, 0.57], [10.48, 12.45, 12.13], [4.8, 4.18, 8.22], [9.41, 8.28, 4.84], [0.68, 9.49, 2.87], [12.45, 10.74, 6.34], [6.93, 11.64, 12.89], [11.85, 7.41, 8.09], [6.88, 1.36, 0.58], [12.71, 0.95, 6.98], [5.3, 12.23, 9.65], [5.66, 9.52, 12.64], [9.69, 6.98, 7.04], [7.16, 7.51, 12.79], [13.49, 4.28, 12.8], [8.49, 4.81, 7.57], [1.44, 9.74, 0.55], [4.3, 10.17, 10.68], [1.87, 10.65, 10.9], [13.22, 6.07, 5.01], [9.24, 2.16, 10.14], [7.48, 12.9, 10.81], [0.61, 11.69, 12.87], [3.16, 2.58, 12.48], [1.33, 8.62, 7.3], [5.24, 1.34, 5.28], [2.3, 3.15, 2.73], [8.63, 2.33, 6.91], [8.9, 6.28, 2.72], [8.5, 8.21, 8.79], [12.77, 11.37, 8.72], [8.5, 4.57, 10.03], [1.24, 7.22, 3.79], [1.24, 6.04, 13.69], [0.45, 4.07, 10.48], [4.47, 12.47, 2.19], [0.22, 0.51, 12.36], [1.32, 12.12, 9.01], [6.13, 5.45, 0.14], [13.0, 8.35, 6.13], [3.4, 13.52, 8.55], [1.71, 11.36, 4.11], [2.18, 5.68, 2.12]], "S": [[2.99, 1.72, 9.32], [1.02, 2.41, 13.65], [4.46, 10.24, 2.49], [0.87, 5.46, 6.92], [12.32, 10.94, 12.44], [6.37, 5.62, 7.1], [0.18, 8.1, 13.4], [7.89, 4.64, 1.34], [13.62, 12.29, 5.08], [0.22, 3.08, 4.03], [3.08, 6.21, 12.4], [12.31, 9.89, 2.71], [11.12, 0.8, 5.2], [2.02, 10.77, 7.29], [6.2, 11.31, 7.71], [11.17, 2.44, 11.38], [3.4, 13.68, 6.3]], "Sn": [[8.68, 0.52, 2.65], [8.7, 12.83, 8.22], [6.39, 5.48, 4.45], [11.56, 12.56, 3.41], [11.35, 8.7, 0.51], [1.34, 2.88, 6.31], [10.75, 4.45, 13.51], [11.4, 3.29, 4.4], [0.49, 1.41, 9.69], [4.08, 11.12, 5.59]], "Te": [[3.17, 7.8, 5.51], [6.78, 8.73, 5.12], [6.39, 12.75, 3.95], [9.96, 11.06, 5.53], [3.77, 3.86, 4.93], [4.45, 8.09, 9.1], [11.56, 6.11, 2.03], [8.17, 8.4, 1.26], [5.96, 4.76, 10.6], [6.17, 1.79, 7.85], [11.23, 7.07, 11.59], [11.54, 3.42, 7.56], [4.75, 3.06, 0.84], [7.83, 2.87, 4.37], [11.41, 13.52, 9.15], [0.89, 8.31, 10.04], [9.35, 10.36, 9.94], [7.1, 1.54, 11.75], [9.06, 11.9, 0.56], [4.57, 6.88, 1.95], [11.07, 2.01, 1.34], [3.58, 13.75, 12.25], [2.02, 13.4, 2.45]]}}, "density": {"method": "The volume that VASP's r²SCAN+rVV10 gave after the learned potential's quench.", "known_error": "It was about 4% under the measured density in 32 chalcogenide glasses and films.", "g_per_cm3": 5.2}, "thermal_conductivity": {"method": "Calculated by the harmonic theory of Allen and Feldman, in r²SCAN+rVV10 without spin, by our plane-wave PAW DFT code. That relaxed the cell's atoms again at its volume, to 0.003 eV/Å, and found its force constants by perturbation theory, at 300 eV and Γ. They were interpolated to 4×4×4 wavevectors. The long-ranged forces of the Born charges are left out in this cell, where the filled and empty levels at that k-point, which may be a defect's, lie within 0.5 eV, and the levels there are smeared by 0.05 eV. A mode's diffusivity sums its couplings to the others by the heat flux, and we gave that sum's delta function a Gaussian's standard deviation of 0.42 meV, which is four spacings of the lower half of the modes. The modes have Bose–Einstein statistics, and the structure is frozen at every temperature. Anharmonicity, the long free paths of sound waves, any electrons' heat and a film's interfaces are left out.", "known_error": "It usually reads low, and it failed its check on changes. For about 35 chalcogenide glasses and films at room temperature, it gave a median of about 0.75 of the measured value, and 0.6 to 1.15 for eight in ten. Most bulk selenides read about 0.7, as did Ge₂Sb₂Te₅, the best-measured film, while one laboratory's films and two Te-rich glasses mostly read high. It followed the changes among bulk Ge–Ga–Se glasses, but among like tellurides it did worse than assuming none. Other temperatures are unchecked, and many such glasses soften or crystallise below 600 K.", "at_300_k_w_per_m_k": 0.207, "along_x_y_and_z_at_300_k_w_per_m_k": [0.209, 0.209, 0.201], "by_temperature_w_per_m_k": {"100 K": 0.184, "150 K": 0.197, "200 K": 0.202, "250 K": 0.205, "300 K": 0.207, "400 K": 0.208, "500 K": 0.209, "600 K": 0.209}}, "run_times": ["r²SCAN+rVV10 relaxation, perturbation theory and Allen–Feldman sums in our DFT code (100 atoms): 734 s on 16 vCPUs (AMD EPYC)."]}